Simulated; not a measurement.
{"formula": "CdSn2S3", "space_group": "Imm2", "property": "effective masses", "method": {"name": "r²SCAN+rVV10 without spin–orbit coupling or phonons, as the bare bands' conductivity masses, averaged over each edge's carriers at 300 K", "program": "The DFT code and BoltzTraP2 26.3.1"}, "notes": ["The layers lie in the ac plane.", "A carrier's mass is the harmonic mean over directions.", "The distance to the next band is the least at one k-point, among the states within 0.1 eV of the edge.", "Coordinates of k are in the reciprocal axes of the conventional cell."], "caution": "Some of these results are doubtful; see the notes after them.", "values": {"electron_mass_mₑ": 0.28, "electron_masses_by_direction_mₑ": {"along b": 0.15, "along c": 0.47, "along a": 0.57}, "electron_mass_within_layers_mₑ": 0.52, "electron_density_of_states_mass_mₑ": 0.33, "effective_density_of_conduction_states_at_300_K_per_cm3": 4.9e+18, "conduction_bottom_at": "Γ", "distance_to_the_next_conduction_band_eV": 2.35, "hole_mass_mₑ": 0.6, "hole_masses_by_direction_mₑ": {"along a": 0.44, "along c": 0.46, "along b": 1.7}, "hole_mass_within_layers_mₑ": 0.45, "hole_density_of_states_mass_mₑ": 1.2, "effective_density_of_valence_states_at_300_K_per_cm3": 3.3e+19, "valence_top_at": "zone-boundary point k = (0, 0.5, 0.5)", "distance_to_the_next_valence_band_eV": 0.0}, "structure": {"cell": {"a": 3.992, "b": 16.998, "c": 4.432}, "sites": [["Cd", "2a", 0, 0, 0], ["Sn", "4d", 0, 0.3448, 0.0335], ["S", "2b", 0, 0.5, 0.1172], ["S", "4d", 0, 0.145, 0.1414]], "relaxed_in": "r²SCAN+rVV10", "starting_structure": "a calculated one from the Alexandria database"}, "ground_state": {"method": "r²SCAN+rVV10", "program": "dft", "energy_above_hull_meV_per_atom": 79, "magnetic_order": "none"}, "notes_on_the_results": {"notes": ["The gap of these bands, 0.49 eV, is well under HSE06's with spin–orbit coupling, 0.85, so a light band's mass is probably too light.", "The remaining notes are on the crystal's structure and ground state.", "In r²SCAN+rVV10, a gap as narrow as this crystal's is often half the real one, or less."], "on_the_method": {"known_error": "These bands' gap is far from HSE06's, which our tests don't cover, and a light band's mass can then be off by a factor of two or more."}}, "run_times": {"this_property": ["r²SCAN+rVV10 single point with band energies (6 atoms, 160 k-points, bands at 73 k-points): 21 s on 4 vCPUs (Intel Xeon).", "r²SCAN+rVV10 single point with band energies, 5 runs (6 atoms, 160 k-points): from 10 s (bands at 226 k-points) to 18 s (bands at 247 k-points) on 16 vCPUs, summing to 65 s.", "BoltzTraP2, band interpolation and Boltzmann transport (6 atoms, 3 bands, 759 irreducible k-points): 49 s on 4 vCPUs (AMD EPYC).", "Together these used 22 vCPU-minutes."]}}